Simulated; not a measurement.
{"formula": "Sr2GaAl2", "space_group": "C2/m", "property": "plasma frequency and Fermi velocity", "method": {"name": "r²SCAN", "program": "The DFT code and BoltzTraP2 26.3.1", "known_error": "In our tests on 28 metals, its plasma frequencies missed the measured ones by 13% in the median and were mostly too high, most of all in the magnets Fe and FeSn, at 1.7 and 2.6 times the measured."}, "notes": ["BoltzTraP2 interpolated the bands from 551 irreducible k-points. The sums over the Fermi surface are at 300 K, without spin–orbit coupling. The plasma frequency is Drude's, unscreened. All electrons are taken to have one mean free path λ, which isn't calculated. Correlations that make electrons heavier are left out."], "structure": {"cell": {"a": 12.311, "b": 4.392, "c": 11.767, "beta": 113.58}, "sites": [["Sr", "4i", 0.1101, 0, 0.3953], ["Sr", "4i", 0.289, 0, 0.858], ["Ga", "4i", 0.4419, 0, 0.1873], ["Al", "4i", 0.033, 0, 0.9086], ["Al", "4i", 0.3959, 0, 0.3855]], "relaxed_in": "r²SCAN", "starting_structure": "a calculated one from the Alexandria database"}, "values": {"plasma_frequency_eV": 2.59, "rms_fermi_velocity_1e5_m_per_s": 3.95, "resistivity_times_mean_free_path_1e-16_ohm_m2": 30.6, "lowest_plasma_frequency_eV": 1.62, "highest_plasma_frequency_eV": 3.42, "resistivity_times_mean_free_path_along_best_axis_1e-16_ohm_m2": 18.6, "resistivity_times_mean_free_path_along_worst_axis_1e-16_ohm_m2": 67.2}, "ground_state": {"method": "r²SCAN", "program": "dft", "energy_above_hull_meV_per_atom": 49, "magnetic_order": "none"}, "notes_on_the_results": {"notes": ["The plasma frequency is 3.42 eV along b, 2.41 at 6° from c and 1.62 at 6° from the normal to the bc plane, with a root mean square of 2.59. On their own k-mesh, these sums have 0.48 states per eV and atom at the Fermi level.", "The resistivity times λ is 18.6 × 10⁻¹⁶ Ω m² along b, 34.0 at 10° from c and 67.2 at 10° from the normal to the bc plane, with a harmonic mean of 30.6."]}, "run_times": {"this_property": ["r²SCAN single point with band energies, 5 runs (10 atoms, 180 k-points): from 7 s (bands at 184 k-points) to 15 s (bands at 320 k-points) on 16 vCPUs (AMD EPYC), summing to 54 s.", "BoltzTraP2, band interpolation and Boltzmann transport, 3 runs (10 atoms, 6 bands): from 2 s (184 irreducible k-points) to 3 s (551 irreducible k-points) on 4 vCPUs (AMD EPYC), summing to 8 s.", "Together these used 15 vCPU-minutes."]}}